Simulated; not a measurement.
{"formula": "Ba3Mn2ZrO9", "space_group": "P6_3/mmc", "property": "effective masses", "method": {"name": "r²SCAN+U without spin–orbit coupling or phonons, as the bare bands' conductivity masses, averaged over each edge's carriers at 300 K", "program": "The DFT code and BoltzTraP2 26.3.1"}, "notes": ["A carrier's mass is the harmonic mean over directions.", "The distance to the next band is the least at one k-point, among the states within 0.1 eV of the edge.", "The moments are held in their order, which a real crystal may have lost at 300 K. Another order, even of nearly the same energy, can halve or double a heavy mass.", "These masses can depend strongly on the U, and with the same U two codes differed by a quarter in one of our tests. Real carriers in such a crystal may hop as small polarons, which are left out.", "The remaining notes are on the crystal's structure and ground state.", "In our tests on oxides, the gap in r²SCAN with a U missed measured ones by 0.5 eV on average, and was about as often too wide as too narrow.", "r²SCAN+U can choose the wrong magnetic order, or give one to a crystal that really has none."], "caution": "Some of these results are doubtful; see the notes after them.", "structure": {"cell": {"a": 5.741, "c": 14.043}, "sites": [["Ba", "2b", 0, 0, 0.25], ["Ba", "4f", "1/3", "2/3", 0.0951], ["Mn", "4f", "1/3", "2/3", 0.6591], ["Zr", "2a", 0, 0, 0], ["O", "6h", 0.5219, 0.0438, 0.25], ["O", "12k", 0.1728, 0.3456, 0.5849]], "relaxed_in": "r²SCAN+U (U = 1.7 eV on Mn)", "starting_structure": "a guess, made by putting other elements into another crystal's structure, and relaxing or resizing it with learned potentials"}, "values": {"electron_mass_mₑ": 19, "electron_masses_by_direction_mₑ": {"in the ab plane": 18, "along c": 22}, "electron_density_of_states_mass_mₑ": 17, "effective_density_of_conduction_states_at_300_K_per_cm3": 1.8e+21, "conduction_bottom_at": "Γ", "distance_to_the_next_conduction_band_of_its_spin_eV": 0.0, "hole_mass_mₑ": 2.1, "hole_masses_by_direction_mₑ": {"in the ab plane": 1.9, "along c": 3.0}, "hole_density_of_states_mass_mₑ": 2.0, "effective_density_of_valence_states_at_300_K_per_cm3": 6.9e+19, "valence_top_at": "Γ", "distance_to_the_next_valence_band_of_its_spin_eV": 0.0}, "ground_state": {"method": "r²SCAN+U", "program": "dft", "energy_above_hull_meV_per_atom": 1, "magnetic_order": "antiferromagnetic"}, "notes_on_the_results": {"notes": ["Two bands of one spin meet at the conduction bottom, to within 5 meV."], "on_the_method": {"known_error": "We have no test on magnets or on bands as narrow as its electrons', whose masses depend strongly on the functional and the U, and whose real carriers often hop as small polarons."}}, "run_times": {"this_property": ["r²SCAN+U single point with band energies, 6 runs (30 atoms, 147 k-points, spin-polarised): from 25 s (bands at 3 k-points) to 4.0 min (bands at 320 k-points) on 16 vCPUs (AMD EPYC), summing to 9.5 min.", "BoltzTraP2, band interpolation and Boltzmann transport (30 atoms, 28 bands, 49 irreducible k-points): 19 s on 4 vCPUs (AMD EPYC).", "Together these used 2.6 vCPU-hours."]}}